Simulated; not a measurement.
{"formula": "Sc2GeSe", "space_group": "R-3m", "property": "relaxed structure and formation energy", "method": {"name": "r²SCAN", "program": "dft", "known_error": "On compounds other than oxides and halides in our tests, it missed measured formation enthalpies by 0.06 eV per atom and volumes by 1.6% on average. Its competing phases and elements may have used any of our builds. Put on one zero, their energies agreed within 0.13 meV per atom in nine of ten, but about one magnetic run in fifty ended in another state."}, "notes": ["A learned potential took the relaxation's first steps, and DFT finished it. No distortion of lower symmetry was looked for, except any that an order of spins or orbitals brings, so the crystal may be unstable against one.", "The hull is built from a list of measured and predicted phases of these elements, in the same method. Most of those were relaxed by a learned potential and then loosely by DFT, which in a few left the potential's cell as it was.", "In our tests the cohesive energies of 22 transition metals missed by 0.4 eV per atom on average, and a compound carries its elements' errors in proportion.", "The states at the Fermi level are averaged over about 0.1 eV.", "The formation energy is relative to hcp Sc (ferromagnetic in r²SCAN, unlike the real metal; the moments lower that metal by about 40 meV per Sc atom), diamond Ge and trigonal Se.", "Our list of phases has no other structure of this formula, so none was compared."], "structure": {"cell": {"a": 3.874, "c": 19.297}, "sites": [["Sc", "6c", 0, 0, 0.2547], ["Ge", "3a", 0, 0, 0], ["Se", "3b", 0, 0, 0.5]], "relaxed_in": "r²SCAN", "before_relaxation": {"source": "a calculated one from the Alexandria database", "space_group": "R-3m", "cell": {"a": 3.876, "c": 19.349}, "sites": [["Sc", "6c", 0, 0, 0.2539], ["Ge", "3a", 0, 0, 0], ["Se", "3b", 0, 0, 0.5]]}}, "values": {"formation_energy_eV_per_atom": -1.424, "energy_above_hull_meV_per_atom": 2, "cohesive_energy_eV_per_atom": 5.04, "band_gap_eV": 0.0, "states_at_fermi_level_per_eV_per_atom": 0.15, "unenhanced_sommerfeld_coefficient_mJ_per_K2_per_mol_of_atoms": 0.35, "density_g_per_cm3": 4.8, "volume_Å3_per_atom": 20.9, "magnetic_order": "none", "dimensions_of_bonding": 3, "is_polar": false, "nearest_neighbours_Å": {"Sc–Ge": 2.7, "Sc–Se": 2.81}, "neighbours": {"Sc": "3 Ge at 2.70 Å and 3 Se at 2.81 Å", "Ge": "6 Sc at 2.70 Å [octahedron]", "Se": "6 Sc at 2.81 Å [SeSc₆ octahedron]"}, "shortest_distances_of_other_pairs_Å": {"Sc–Sc": 3.77, "Ge–Ge": 3.87}, "lowest_mixture_of_other_formulas": [{"formula": "Sc3GeSe2", "space_group": "Immm", "share_of_atoms": 0.75, "formation_energy_eV_per_atom": -1.603, "structure_is_from": "OQMD"}, {"formula": "ScGe", "space_group": "Cmcm", "share_of_atoms": 0.25, "formation_energy_eV_per_atom": -0.895, "structure_is_from": "the Materials Project"}], "energy_above_that_mixture_meV_per_atom": 2}, "notes_on_the_results": {"notes": ["Through its 3 Se, Sc shares edges with 3 Sc, and corners with 9 Sc (Sc–Se–Sc 87 to 180°). That count leaves out Ge.", "The relaxed crystal is itself among the listed phases, one from Alexandria.", "No lower state came from starting with parallel spins.", "Its electrons could fill whole bands, but these overlap the next by at least 1.13 eV."]}, "run_times": {"relaxation_and_ground_state": ["The learned potential PET-MAD, first guess at the structure, which DFT may not use (4 atoms): 14 s on 4 vCPUs (Intel Xeon).", "r²SCAN single point, 4 runs (4 atoms): from 6 s (108 k-points, spin-polarised) to 8 s (400 k-points, spin-polarised, light settings) on 4 vCPUs (AMD EPYC), summing to 27 s.", "r²SCAN relaxation (4 atoms, 500 k-points, 5 steps): 9 s on 4 vCPUs (AMD EPYC).", "r²SCAN relaxation (4 atoms, 2,916 k-points, 5 steps): 10 s on 16 vCPUs (AMD EPYC).", "r²SCAN single point with band energies (4 atoms, 500 k-points, bands at 300 k-points): 11 s on 4 vCPUs (AMD EPYC).", "Together these used 6.7 vCPU-minutes."]}}